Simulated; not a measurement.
{"formula": "SiP2Se6", "space_group": "R3", "property": "relaxed structure and formation energy", "method": {"name": "r²SCAN+rVV10", "program": "dft", "known_error": "On layered crystals in our tests, it missed measured formation enthalpies by 0.08 eV per atom and volumes by 1.9% on average. Its competing phases and elements may have used one too. Put on one zero, their energies agreed within 0.13 meV per atom in nine of ten, but about one magnetic run in fifty ended in another state."}, "notes": ["A learned potential took the relaxation's first steps, and DFT finished it. No distortion of lower symmetry was looked for, except any that an order of spins or orbitals brings, so the crystal may be unstable against one.", "The hull is built from a list of measured and predicted phases of these elements, in the same method. Most of those were relaxed by a learned potential and then loosely by DFT, which in a few left the potential's cell as it was.", "A label such as P1 counts that element's sites, in the structure's order.", "Our list of phases has no other structure of this formula, so none was compared.", "The gap in r²SCAN+rVV10 is typically 20 to 30% too narrow, by our tests."], "values": {"formation_energy_eV_per_atom": -0.195, "energy_above_hull_meV_per_atom": 12, "cohesive_energy_eV_per_atom": 3.32, "band_gap_eV": 1.29, "gap_is_direct": false, "least_direct_gap_eV": 1.41, "density_g_per_cm3": 4.28, "volume_Å3_per_atom": 24.32, "magnetic_order": "none", "dimensions_of_bonding": 2, "is_polar": true, "nearest_neighbours_Å": {"P–P": 2.19, "P–Se": 2.21, "Si–Se": 2.48}, "neighbours": {"Si": "6 Se at 2.48 Å [SiSe₆ octahedron, angles 81 to 100°]", "P1": "1 P at 2.19 Å and 3 Se at 2.21 Å", "P2": "1 P at 2.19 Å and 3 Se at 2.21 Å", "Se1": "1 P at 2.21 Å and 1 Si at 2.48 Å (P–Se–Si 105°)", "Se2": "1 P at 2.21 Å and 1 Si at 2.48 Å (P–Se–Si 106°)"}, "lowest_mixture_of_other_formulas": [{"formula": "P2Se3", "space_group": "P2_1/c", "share_of_atoms": 0.417, "formation_energy_eV_per_atom": -0.069, "structure_is_by_analogy": true}, {"formula": "SiSe2", "space_group": "P2_1/c", "share_of_atoms": 0.333, "formation_energy_eV_per_atom": -0.504, "structure_is_by_analogy": true}, {"formula": "P2Se7", "space_group": "P-1", "share_of_atoms": 0.25, "formation_energy_eV_per_atom": -0.041, "structure_is_by_analogy": true}], "energy_above_that_mixture_meV_per_atom": 12}, "structure": {"cell": {"a": 6.192, "c": 19.781}, "sites": [["Si", "3a", 0, 0, 0], ["P", "3a", 0, 0, 0.2768], ["P", "3a", 0, 0, 0.3874], ["Se", "9b", 0.0062, 0.3055, 0.0821], ["Se", "9b", 0.0055, 0.703, 0.9169]], "relaxed_in": "r²SCAN+rVV10", "before_relaxation": {"source": "a calculated one from the Alexandria database", "space_group": "R3", "cell": {"a": 6.315, "c": 22.014}, "sites": [["Si", "3a", 0, 0, 0], ["P", "3a", 0, 0, 0.2827], ["P", "3a", 0, 0, 0.3833], ["Se", "9b", 0.0162, 0.2998, 0.0757], ["Se", "9b", 0.0165, 0.7176, 0.924]]}}, "notes_on_the_results": {"notes": ["Through its 6 Se, Si shares corners with 6 P. Through its 3 Se, each P shares corners with 3 Si.", "The strongest bonds, judged by their lengths, form layers, and the shortest contact between those is Se–Se at 3.83 Å.", "The formation energy is relative to diamond Si, black P (measured enthalpies usually start from red P or else from white P, which lies higher) and trigonal Se.", "The SiSe₂ in the mixture lies 15 meV per atom below a measured form, which is in space group Ibam (COD 2107125).", "No moments survive from a start with parallel spins.", "The band gap is indirect, from a point near k = (0.67, −0.36, 0.28) to Γ. The least direct gap lies at Γ. Here k is in the reciprocal axes of the conventional cell."]}, "run_times": {"relaxation_and_ground_state": ["The learned potential PET-MAD, first guess at the structure, which DFT may not use (9 atoms): 15 s on 4 vCPUs (Intel Xeon).", "r²SCAN+rVV10 single point (9 atoms, 50 k-points, spin-polarised): 17 s on 4 vCPUs (AMD EPYC).", "r²SCAN+rVV10 relaxation (9 atoms, 50 k-points, 8 steps): 18 s on 4 vCPUs (AMD EPYC).", "r²SCAN+rVV10 relaxation (9 atoms, 196 k-points, 2 steps): 8 s on 16 vCPUs (AMD EPYC).", "r²SCAN+rVV10 single point with band energies, 3 runs (9 atoms, 50 k-points): from 12 s (bands at 18 k-points) to 20 s (bands at 64 k-points) on 4 vCPUs (AMD EPYC), summing to 45 s.", "Together these used 8.5 vCPU-minutes."]}}